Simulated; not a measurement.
{"formula": "CsH2PO4", "space_group": "P2_1/m", "property": "relaxed structure and ground state", "method": {"name": "PBE0", "program": "dft", "in_general": "The crystal is relaxed with density functional theory in a plane-wave PAW code, using PBE0, a hybrid functional with a quarter of exact exchange, with spin. DFT starts from a learned potential's guess (PET-MAD or PET-OMat) where that lies near the starting structure, and from the starting structure too where the guess goes far. A few collinear magnetic orders are tried wherever a moment survives, and the relaxation keeps the starting symmetry unless such an order lowers it. All this is at 0 K, for perfectly ordered crystals, without zero-point energy, spin–orbit coupling, a Hubbard U or long-range dispersion forces. Here r²SCAN relaxes each crystal first and searches its magnetic orders. PBE0 then relaxes it again on a coarser k-mesh, and its energy is corrected to the usual mesh by the change that r²SCAN shows between the two. In HSE06, where we tested it, that leaves an error of about 2 meV per atom in an insulator, and up to 20 in a metal. Where both functionals give a crystal no moments and a gap of over 0.15 eV, and r²SCAN shows that the coarser mesh displaces its structure, that is corrected in the same way.", "caveats": ["In the real crystal, the H of each of the shortest hydrogen bonds lies in one of two places at random. Here it lies midway between them."]}, "values": {"volume_Å3_per_atom": 15.01, "density_g_per_cm3": 3.18, "formation_energy_eV_per_atom": -1.909, "band_gap_eV": 7.69, "least_direct_gap_eV": 7.79, "magnetic_order": "none"}, "structure": {"cell": {"a": 4.933, "b": 6.401, "c": 8.052, "beta": 109.19}, "sites": [["Cs", "2e", 0.4539, 0.25, 0.7325], ["H", "2a", 0, 0, 0], ["H", "2e", 0.6834, 0.25, 0.344], ["P", "2e", 0.0358, 0.25, 0.2297], ["O", "2e", 0.3549, 0.25, 0.3187], ["O", "2e", 0.8975, 0.25, 0.3809], ["O", "4f", 0.0772, 0.5522, 0.8805]], "relaxed_in": "PBE0", "starting_structure": "a calculated one from the Materials Project", "before_relaxation": {"space_group": "P2_1/m", "cell": {"a": 4.949, "b": 6.589, "c": 8.039, "beta": 107.82}, "sites": [["Cs", "2e", 0.4494, 0.25, 0.7318], ["H", "2a", 0, 0, 0], ["H", "2e", 0.6723, 0.25, 0.345], ["P", "2e", 0.0316, 0.25, 0.2298], ["O", "2e", 0.3501, 0.25, 0.318], ["O", "2e", 0.8885, 0.25, 0.3828], ["O", "4f", 0.0796, 0.5555, 0.8802]]}}, "measured": ["Measured at an unlisted temperature, in space group P2_1: a = 4.883 Å, b = 6.372 Å, c = 7.906 Å and β = 107.73° (Itoh et al., Journal of the Physical Society of Japan 52, 2626, 1983; COD 1535907). That crystal had deuterium in place of hydrogen. The relaxed volume is 2.5% larger. The relaxed crystal is more symmetric than the measured one: its cell's shape differs by strains of up to 1.6%, and its atoms are displaced by up to 0.19 Å."], "notes_on_the_results": {"notes": ["Relaxed CsH₂PO₄: space group P2_1/m, 16 atoms in the primitive cell, 15.01 Å³ per atom, 3.18 g/cm³", "Neighbours: Cs has 12 O at 3.17 to 3.61 Å [1 more O at 4.11 Å]. H1 has 2 O at 1.19 Å (180° apart). H2 has 1 O at 1.00 Å, and faces 1 O at 1.56 Å (O–H···O 171°). P has 4 O (1 at 1.50, 2 at 1.54 and 1 at 1.58 Å). O1 has 1 P at 1.50 Å and 3 Cs (1 at 3.20 and 2 at 3.40 Å). O2 has 1 H at 1.00 Å, 1 P at 1.58 Å and 3 Cs (1 at 3.23 and 2 at 3.61 Å). O3 has 1 H at 1.19 Å, 1 P at 1.54 Å and 3 Cs (1 at 3.17, 1 at 3.45 and 1 at 3.49 Å). The shortest Cs–P distance is 3.89 Å.", "Formation energy: −1.909 eV per atom, from bcc Cs (space group Im-3m), H₂ molecules, black P (space group Cmce; measured enthalpies start from red P or else from white P, which lies higher) and O₂ molecules.", "Magnetism: no moments.", "r²SCAN had relaxed the crystal to 14.51 Å³ per atom.", "Band gap (PBE0): 7.69 eV, indirect, from the zone-boundary point k = (0.5, 0, 0) to Γ. The least direct gap is 7.79 eV, at Γ. On this structure r²SCAN's gap is 5.83 eV, and its least direct gap is 5.93 eV. Here k is in the reciprocal axes of the conventional cell."]}, "run_times": {"this_calculation": ["The learned potential PET-MAD, first guess at the structure, which DFT may not use (16 atoms): 13 s on 4 vCPUs (Intel Xeon).", "r²SCAN single point, 2 runs (16 atoms): 4 s (16 k-points) and 8 s (40 k-points, spin-polarised) on 4 vCPUs (AMD EPYC).", "r²SCAN single point, 2 runs (16 atoms, 162 k-points): 5 to 9 s each on 16 vCPUs.", "r²SCAN relaxation (16 atoms, 40 k-points, 7 steps): 14 s on 16 vCPUs (AMD EPYC).", "PBE0 relaxation (16 atoms, 16 k-points, 7 steps): 22 s on 16 vCPUs (AMD EPYC).", "r²SCAN single point with band energies (16 atoms, 40 k-points, bands at 104 k-points): 6 s on 16 vCPUs (AMD EPYC).", "r²SCAN single point with band energies (16 atoms, 40 k-points, bands at 26 k-points): 6 s on 4 vCPUs (AMD EPYC).", "PBE0 single point with band energies (16 atoms, 24 k-points, bands at 1 k-point): 19 s on 16 vCPUs (Intel Xeon).", "Together these used 22 vCPU-minutes."]}}